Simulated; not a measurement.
{"formula": "YMnC2", "space_group": "Cmcm", "property": "relaxed structure and formation energy", "method": {"name": "r²SCAN", "program": "dft", "known_error": "On magnetic metals in our tests, it missed measured formation enthalpies by 0.08 eV per atom and volumes by 2% on average. Its competing phases and elements may have used any of our builds. Put on one zero, their energies agreed within 0.13 meV per atom in nine of ten, but about one magnetic run in fifty ended in another state."}, "notes": ["A learned potential took the relaxation's first steps, and DFT finished it. No distortion of lower symmetry was looked for, except any that an order of spins or orbitals brings, so the crystal may be unstable against one.", "In our tests the cohesive energies of 22 transition metals missed by 0.4 eV per atom on average, and a compound carries its elements' errors in proportion.", "The states at the Fermi level are averaged over about 0.1 eV.", "The formation energy is relative to hcp Y (ferromagnetic in r²SCAN, unlike the real metal; the moments lower that metal by about 40 meV per Y atom), antiferromagnetic δ-Mn (lower in r²SCAN than its usual form) and graphite.", "r²SCAN can give a metal moments that are too large, or that the real one lacks, and can choose the wrong order."], "structure": {"cell": {"a": 4.267, "b": 9.374, "c": 4.854}, "sites": [["Y", "4c", 0, 0.3185, 0.25], ["Mn", "4a", 0, 0, 0], ["C", "8g", 0.1652, 0.5842, 0.25]], "relaxed_in": "r²SCAN", "before_relaxation": {"source": "a calculated one from the Alexandria database", "space_group": "Cmcm", "cell": {"a": 4.276, "b": 9.359, "c": 4.878}, "sites": [["Y", "4c", 0, 0.3175, 0.25], ["Mn", "4a", 0, 0, 0], ["C", "8g", 0.1652, 0.5831, 0.25]]}}, "values": {"formation_energy_eV_per_atom": -0.349, "energy_above_hull_meV_per_atom": 10, "cohesive_energy_eV_per_atom": 5.99, "band_gap_eV": 0.0, "states_at_fermi_level_per_eV_per_atom": 0.18, "unenhanced_sommerfeld_coefficient_mJ_per_K2_per_mol_of_atoms": 0.43, "density_g_per_cm3": 5.74, "volume_Å3_per_atom": 12.13, "magnetic_order": "ferromagnetic", "kind_of_order_is_decided_in_this_method": true, "net_moment_μB_per_formula_unit": 1.87, "dimensions_of_bonding": 3, "is_polar": false, "nearest_neighbours_Å": {"C–C": 1.41, "Mn–C": 2.03, "Y–C": 2.59}, "neighbours": {"Y": "8 C (2 at 2.59, 2 at 2.62 and 4 at 2.69 Å), 6 Mn (4 at 2.99 and 2 at 3.22 Å) and 4 Y at 3.48 Å", "Mn": "4 C at 2.03 Å, 2 Mn at 2.43 Å and 6 Y (4 at 2.99 and 2 at 3.22 Å)", "C": "1 C at 1.41 Å, 2 Mn at 2.03 Å and 4 Y (1 at 2.59, 1 at 2.62 and 2 at 2.69 Å)"}, "lowest_mixture_of_other_formulas": [{"formula": "Y10Mn13C18", "space_group": "I-43m", "share_of_atoms": 0.788, "formation_energy_eV_per_atom": -0.353, "structure_is_from": "the Materials Project"}, {"formula": "Y4C7", "space_group": "P2_1/c", "share_of_atoms": 0.159, "formation_energy_eV_per_atom": -0.451, "structure_is_from": "the Materials Project"}, {"formula": "C", "share_of_atoms": 0.053}], "energy_above_that_mixture_meV_per_atom": 0}, "notes_on_the_results": {"notes": ["The hull is built from a list of measured and predicted phases of these elements, in the same method. Most of those were relaxed by a learned potential and then loosely by DFT, which in a few left the potential's cell as it was. Where a further search of such a phase's structure and magnetic order ended lower and lowers the hull, that result counts.", "Through its 8 C, Y shares faces with 2 Y, edges with 6 Y and 6 Mn, and corners with 4 Y and 4 Mn. Through its 4 C, Mn shares edges with 6 Y and 2 Mn, and corners with 4 Y.", "The crystal lies 10 meV per atom above another structure of this formula, one built by analogy with a form of YNiC₂, in space group Amm2. That structure has a formation energy of −0.359 eV per atom and 12.8 Å³ per atom, and is listed with 4 atoms in its primitive cell. On its own mesh of k-points, that structure's gap is zero in r²SCAN.", "The relaxed crystal is itself among the listed phases, one from Alexandria.", "Its electrons could fill whole bands, but these overlap the next by at least 0.76 eV."]}, "run_times": {"relaxation_and_ground_state": ["The learned potential PET-OMat, first guess at the structure, which DFT may not use (8 atoms): 9 s on 4 vCPUs (Intel Xeon).", "r²SCAN single point, 8 runs (8 atoms): from 8 s (96 k-points, spin-polarised) to 15 s (384 k-points, spin-polarised, light settings) on 4 vCPUs (AMD EPYC), summing to 1.7 min.", "r²SCAN single point, 14 runs (spin-polarised): from 9 s (16 atoms, 160 k-points, light settings) to 53 s (32 atoms, 240 k-points) on 16 vCPUs (AMD EPYC), summing to 3.6 min.", "r²SCAN relaxation, 4 runs (spin-polarised): from 11 s (8 atoms, 384 k-points, 6 steps) to 76 s (32 atoms, 240 k-points, 4 steps) on 16 vCPUs (AMD EPYC), summing to 2.0 min.", "r²SCAN single point with band energies (8 atoms, 960 k-points, bands at 374 k-points, spin-polarised): 14 s on 16 vCPUs (AMD EPYC).", "Together these used 1.7 vCPU-hours."]}}